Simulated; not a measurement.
{"formula": "Ba2YCu3O6F", "space_group": "Pmmm", "property": "band gap", "method": {"name": "HSE06, without phonons or spin–orbit coupling", "program": "dft", "known_error": "In our tests on nine magnetic oxides of copper, HSE06's gap was always wider than the measured one, by 1.4 eV on average."}, "notes": ["Whether the gap is direct is judged in the zone of the magnetic cell, which is twice as large as the crystal's primitive cell and folds its bands.", "Excitations within a partly filled d shell can absorb light far below this gap.", "The remaining notes are on the crystal's structure and ground state.", "r²SCAN binds monovalent Cu in oxides too weakly against divalent Cu and the metal, by about 0.1 eV for each Cu atom in our test against measurement. So it makes Cu₂O unstable against CuO and Cu, though the real one is stable.", "r²SCAN can choose the wrong magnetic order, or give one to a crystal that really has none."], "structure": {"cell": {"a": 3.802, "b": 3.937, "c": 11.857}, "sites": [["Ba", "2q", 0, 0, 0.305], ["Y", "1a", 0, 0, 0], ["Cu", "1h", 0.5, 0.5, 0.5], ["Cu", "2t", 0.5, 0.5, 0.1371], ["O", "2r", 0, 0.5, 0.1195], ["O", "2s", 0.5, 0, 0.1217], ["O", "2t", 0.5, 0.5, 0.3439], ["F", "1d", 0.5, 0, 0.5]], "relaxed_in": "r²SCAN", "starting_structure": "a calculated one from the Alexandria database"}, "values": {"band_gap_eV": 2.58, "gap_type": "indirect", "least_direct_gap_eV": 2.62, "sizes_of_the_largest_moments_within_atomic_spheres_μB": {"Cu": 0.68}}, "ground_state": {"method": "r²SCAN", "program": "dft", "energy_above_hull_meV_per_atom": 65, "band_gap_eV": 0.4, "magnetic_order": "antiferromagnetic"}, "run_times": {"this_property": ["HSE06 single point with band energies (26 atoms, 25 k-points, bands at 6 k-points, spin-polarised): 92 s on 16 vCPUs (AMD EPYC)."]}}